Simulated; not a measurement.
{"formula": "Ga3BN4", "space_group": "Cm", "property": "pair of antisites", "of": {"defect": "B and Ga on each other's sites", "charge": 0}, "method": {"name": "r²SCAN supercell, relaxed in a fixed cell", "program": "dft", "known_error": "It wasn't checked against measurement; in seven tests a larger cell changed it by up to 0.34 eV, and may change it by more where the two atoms aren't neighbours or leave their sites."}, "notes": ["Only the neutral defect was calculated, though in a crystal with a gap a charged one may cost less.", "An element's sites are numbered in the order in which the structure lists them.", "The remaining notes are on the crystal's structure and ground state.", "The gap in r²SCAN is typically 20 to 30% too narrow, by our tests."], "caution": "The crystal's structure or ground state is in some doubt; see the notes after the results.", "structure": {"cell": {"a": 11.122, "b": 3.045, "c": 5.264, "beta": 117}, "sites": [["Ga", "2a", 0, 0, 0], ["Ga", "2a", 0.2404, 0, 0.5795], ["Ga", "2a", 0.4822, 0, 0.4809], ["B", "2a", 0.7351, 0, 0.0501], ["N", "2a", 0.0517, 0, 0.3894], ["N", "2a", 0.2871, 0, 0.256], ["N", "2a", 0.5748, 0, 0.8993], ["N", "2a", 0.8011, 0, 0.8373]], "relaxed_in": "r²SCAN", "starting_structure": "an ordered model of a disordered alloy, made by putting other elements into a structure from the Materials Project or the Crystallography Open Database and relaxing it with the learned potential PET-OMat"}, "values": {"energy_to_exchange_two_nearby_atoms_eV": null}, "ground_state": {"method": "r²SCAN", "program": "dft", "energy_above_hull_meV_per_atom": 271, "magnetic_order": "none"}, "notes_on_the_results": {"notes": ["Its energy isn't settled. Of the 29 atoms over 5.0 Å away, it moves 1 by more than the 0.5 Å that is allowed. The largest such move is N's 0.53 Å, so the supercell may be too small for it, or the crystal unstable. The crystal itself has a lower form, into which the defect lets it relax. With both atoms back on their own sites, the supercell of 96 atoms relaxes to 18 meV per atom under the crystal, or 1.71 eV in all. There N has moved furthest, by 0.63 Å, and to within 0.1 Å the space group is P1. In a supercell of 96 atoms that repeats every 10.5 Å, the calculation gave −1.29 eV for the exchange of B–Ga2 (2.93 Å). The swap is set against the supercell relaxed without it, which lies 1.71 eV under the undistorted crystal. A lone swap's energy in this crystal may be very different, so nothing here counts as a value. A learned potential (PET-OMat) finds the crystal itself ready to distort, as DFT does, so DFT started from the undistorted crystal. Other minima weren't looked for, and one may be lower.", "The remaining notes are on the crystal's structure and ground state.", "Another structure of this formula, one from the Materials Project in space group P-43m, lies 45 meV per atom below the crystal."]}, "run_times": {"this_property": ["The learned potential PET-OMat, relaxations of a supercell with an antisite pair (96 atoms, 6 defect positions): 71 s on 16 vCPUs (AMD EPYC).", "r²SCAN relaxation in a fixed cell, 7 runs (96 atoms, 9 k-points): from 43 s (9 steps) to 1.8 min (12 steps) on 16 vCPUs (AMD EPYC), summing to 8.2 min.", "r²SCAN single point, 14 runs (96 atoms): from 39 s (9 k-points, spin-polarised) to 71 s (3×3×3 k-mesh) on 16 vCPUs (AMD EPYC), summing to 12 min.", "r²SCAN single point, 2 runs (8 atoms): 8 s (108 k-points) and 10 s (324 k-points) on 4 vCPUs (AMD EPYC).", "Together these used 5.8 vCPU-hours.", "Its runs, timed or not, include those on the perfect crystal."]}}